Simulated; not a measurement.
{"formula": "CoSbO4", "space_group": "Cmmm", "property": "electric field gradients and quadrupole couplings", "method": {"name": "r²SCAN+U (U = 2.3 eV on Co)", "program": "dft", "known_error": "In our tests on 74 crystals, none a known magnet or with a U, 83 quadrupole couplings lay typically 10% from the measured ones, but small ones can be far off, and in four salts with nearly degenerate d orbitals Fe's Mössbauer splittings were mostly 1.6 to 3 times too large."}, "notes": ["The gradients are for atoms at rest. Vzz is the tensor's principal value of largest size. A coupling is the size of eQVzz/h, for the isotope's tabulated quadrupole moment Q (Stone, IAEA, INDC(NDS)-0833, 2021). A site's number counts its element's sites in the structure's order.", "Spin–orbit coupling is left out, which can move the gradients at and beside Sb. In our tests it moved some heavy elements' by next to nothing, and Bi's in Bi₂Se₃ by over half.", "The remaining notes are on the crystal's structure and ground state.", "In a compound of low-spin Fe, Co or Ni without moments, the gap in r²SCAN+U can be too wide as well as too narrow."], "caution": "Some of these results are doubtful; see the notes after them.", "values": {"sites": {"Co": {"Vzz_1e21_V_per_m2": 1.07, "asymmetry": 0.63, "isotope": "59Co", "quadrupole_coupling_size_MHz": 10.9, "highest_NQR_line_MHz": 2.24}, "Sb": {"Vzz_1e21_V_per_m2": -9.76, "asymmetry": 0.86, "Vzz_axis": "along a (towards a neighbouring O)", "isotope": "121Sb", "quadrupole_coupling_size_MHz": 128, "highest_NQR_line_MHz": 34.7}, "O1": {"Vzz_1e21_V_per_m2": -14.2, "asymmetry": 0.37, "isotope": "17O", "quadrupole_coupling_size_MHz": 8.8, "highest_NQR_line_MHz": 2.58}, "O2": {"Vzz_1e21_V_per_m2": -13.4, "asymmetry": 0.03, "isotope": "17O", "quadrupole_coupling_size_MHz": 8.28, "highest_NQR_line_MHz": 2.48}}}, "structure": {"cell": {"a": 6.268, "b": 6.355, "c": 3.055}, "sites": [["Co", "2a", 0, 0, 0], ["Sb", "2c", 0.5, 0, 0.5], ["O", "4h", 0.1881, 0, 0.5], ["O", "4i", 0, 0.2995, 0]], "relaxed_in": "r²SCAN+U (U = 2.3 eV on Co)", "starting_structure": "a calculated one from the Open Quantum Materials Database"}, "ground_state": {"method": "r²SCAN+U", "program": "dft", "energy_above_hull_meV_per_atom": 66, "magnetic_order": "none"}, "notes_on_the_results": {"notes": ["By Löwdin's projections, Sb's p orbital along the axis of Vzz holds 0.59 electrons, and the two across it 0.57 each on average. These counts move charge from anions to cations, so they compare only between sites with like neighbours, and to about 0.03 electron. In our tests an imbalance of under 0.2 electron followed the gradient poorly.", "Where the asymmetry is near 1, Vzz's sign and axis say little.", "The remaining notes are on the crystal's structure and ground state.", "Another structure of this formula, one built by analogy with a form of RhSbO₄, in space group I4_1md, lies 36 meV per atom below the crystal."]}, "run_times": {"this_property": ["r²SCAN+U single point with electric field gradients (6 atoms, 600 k-points): 12 s on 4 vCPUs (AMD EPYC).", "r²SCAN+U single point (6 atoms, 600 k-points): 12 s on 4 vCPUs (AMD EPYC).", "Together these used 96 vCPU-seconds."]}}